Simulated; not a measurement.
{"formula": "Ba3GeO4", "space_group": "Pmn2_1", "property": "Raman spectrum", "method": {"name": "harmonic modes at Γ, from force constants, Born charges and Raman tensors by perturbation theory in r²SCAN, with Placzek's formula for a powder's areas at 532 nm and 300 K, off resonance", "program": "The DFT code, with our own scripts for the modes, their symmetries and their areas", "known_error": "In our tests on 40 insulators, half of 110 measured Raman lines were met within 1.4%, and nine in ten within 7%; none of those crystals had an imaginary mode at Γ."}, "notes": ["Strongest means of largest area. Widths aren't calculated, and a narrow line may stand taller.", "A mode whose frequency is imaginary or zero has no Raman strength.", "Only a few kinds of bond are examined in naming a mode's motion, so it may also stretch others.", "A negative frequency is an imaginary one.", "The remaining notes are on the crystal's structure and ground state.", "The gap in r²SCAN is typically 20 to 30% too narrow, by our tests."], "caution": "Some of these results are doubtful; see the notes after them.", "structure": {"cell": {"a": 11.171, "b": 5.403, "c": 5.411}, "sites": [["Ba", "2a", 0, 0.2522, 0], ["Ba", "4b", 0.2497, 0.2504, 0.5035], ["Ge", "2a", 0, 0.7278, 0.5251], ["O", "2a", 0, 0.3963, 0.4919], ["O", "2a", 0, 0.7602, 0.8564], ["O", "4b", 0.2301, 0.2546, 0.0121]], "relaxed_in": "r²SCAN", "starting_structure": "a calculated one from the Alexandria database"}, "values": {"lines_allowed_by_symmetry": 45, "strongest_line_cm-1": null, "strongest_line_percent_of_area": null, "strongest_line_efficiency_1e-9_per_cm_per_sr": null, "total_efficiency_1e-9_per_cm_per_sr": null, "lines": [{"frequency_cm-1": -57, "symmetry": "A2", "area_percent_of_strongest": null, "kinetic_energy_and_motion": "Ge 66%, O 23%; shifts GeO₂ groups"}, {"frequency_cm-1": -42, "symmetry": "B1", "area_percent_of_strongest": null, "kinetic_energy_and_motion": "Ge 68%, O 20%; shifts GeO₂ groups"}, {"frequency_cm-1": 51, "symmetry": "A1", "area_percent_of_strongest": null, "kinetic_energy_and_motion": "Ba 77%, Ge 15%"}, {"frequency_cm-1": 53, "symmetry": "B2", "area_percent_of_strongest": null, "kinetic_energy_and_motion": "Ba 79%"}, {"frequency_cm-1": 54, "symmetry": "A2", "area_percent_of_strongest": null, "kinetic_energy_and_motion": "Ba 93%"}, {"frequency_cm-1": 56, "symmetry": "B1", "area_percent_of_strongest": null, "kinetic_energy_and_motion": "Ba 91%"}, {"frequency_cm-1": 64, "symmetry": "A2", "area_percent_of_strongest": null, "kinetic_energy_and_motion": "Ba 97%"}, {"frequency_cm-1": 67, "symmetry": "A1", "area_percent_of_strongest": null, "kinetic_energy_and_motion": "Ba 93%"}, {"frequency_cm-1": 78, "symmetry": "B2", "area_percent_of_strongest": null, "kinetic_energy_and_motion": "Ba 84%"}, {"frequency_cm-1": 81, "symmetry": "A1", "area_percent_of_strongest": null, "kinetic_energy_and_motion": "Ba 92%"}, {"frequency_cm-1": 88, "symmetry": "B2", "area_percent_of_strongest": null, "kinetic_energy_and_motion": "Ba 47%, Ge 35%, O 18%"}, {"frequency_cm-1": 89, "symmetry": "A1", "area_percent_of_strongest": null, "kinetic_energy_and_motion": "Ge 43%, Ba 33%, O 24%"}, {"frequency_cm-1": 91, "symmetry": "B2", "area_percent_of_strongest": null, "kinetic_energy_and_motion": "Ba 78%"}, {"frequency_cm-1": 104, "symmetry": "A2", "area_percent_of_strongest": null, "kinetic_energy_and_motion": "Ba 66%, O 19%, Ge 15%"}, {"frequency_cm-1": 116, "symmetry": "A1", "area_percent_of_strongest": null, "kinetic_energy_and_motion": "Ge 47%, Ba 31%, O 22%; shifts GeO₂ groups"}, {"frequency_cm-1": 117, "symmetry": "B1", "area_percent_of_strongest": null, "kinetic_energy_and_motion": "Ba 79%, O 19%"}, {"frequency_cm-1": 119, "symmetry": "B2", "area_percent_of_strongest": null, "kinetic_energy_and_motion": "Ge 44%, Ba 35%, O 20%; shifts GeO₂ groups"}, {"frequency_cm-1": 119, "symmetry": "B1", "area_percent_of_strongest": null, "kinetic_energy_and_motion": "Ba 84%, O 16%"}, {"frequency_cm-1": 120, "symmetry": "A2", "area_percent_of_strongest": null, "kinetic_energy_and_motion": "Ba 85%"}, {"frequency_cm-1": 136, "symmetry": "B2", "area_percent_of_strongest": null, "kinetic_energy_and_motion": "Ba 81%"}, {"frequency_cm-1": 136, "symmetry": "A1", "area_percent_of_strongest": null, "kinetic_energy_and_motion": "Ba 81%"}, {"frequency_cm-1": 152, "symmetry": "A2", "area_percent_of_strongest": null, "kinetic_energy_and_motion": "O 86%; turns GeO₂ groups"}, {"frequency_cm-1": 161, "symmetry": "B1", "area_percent_of_strongest": null, "kinetic_energy_and_motion": "O 86%"}, {"frequency_cm-1": 165, "symmetry": "B2", "area_percent_of_strongest": null, "kinetic_energy_and_motion": "O 90%"}, {"frequency_cm-1": 167, "symmetry": "A1", "area_percent_of_strongest": null, "kinetic_energy_and_motion": "O 90%"}, {"frequency_cm-1": 171, "symmetry": "B1", "area_percent_of_strongest": null, "kinetic_energy_and_motion": "O 90%"}, {"frequency_cm-1": 172, "symmetry": "A1", "area_percent_of_strongest": null, "kinetic_energy_and_motion": "O 88%"}, {"frequency_cm-1": 174, "symmetry": "A2", "area_percent_of_strongest": null, "kinetic_energy_and_motion": "O 93%"}, {"frequency_cm-1": 174, "symmetry": "B2", "area_percent_of_strongest": null, "kinetic_energy_and_motion": "O 89%"}, {"frequency_cm-1": 182, "symmetry": "B1", "area_percent_of_strongest": null, "kinetic_energy_and_motion": "O 66%, Ba 34%"}, {"frequency_cm-1": 187, "symmetry": "A2", "area_percent_of_strongest": null, "kinetic_energy_and_motion": "O 88%"}, {"frequency_cm-1": 190, "symmetry": "A1", "area_percent_of_strongest": null, "kinetic_energy_and_motion": "O 97%"}, {"frequency_cm-1": 190, "symmetry": "B2", "area_percent_of_strongest": null, "kinetic_energy_and_motion": "O 98%"}, {"frequency_cm-1": 197, "symmetry": "A2", "area_percent_of_strongest": null, "kinetic_energy_and_motion": "O 91%"}, {"frequency_cm-1": 220, "symmetry": "B1", "area_percent_of_strongest": null, "kinetic_energy_and_motion": "O 98%; turns GeO₂ groups"}, {"frequency_cm-1": 243, "symmetry": "B1", "area_percent_of_strongest": null, "kinetic_energy_and_motion": "O 86%; turns GeO₂ groups"}, {"frequency_cm-1": 292, "symmetry": "A1", "area_percent_of_strongest": null, "kinetic_energy_and_motion": "O 100%"}, {"frequency_cm-1": 296, "symmetry": "A2", "area_percent_of_strongest": null, "kinetic_energy_and_motion": "O 82%; turns GeO₂ groups"}, {"frequency_cm-1": 358, "symmetry": "B2", "area_percent_of_strongest": null, "kinetic_energy_and_motion": "O 91%"}, {"frequency_cm-1": 363, "symmetry": "A1", "area_percent_of_strongest": null, "kinetic_energy_and_motion": "O 84%, Ge 16%; bends GeO₂ groups"}, {"frequency_cm-1": 365, "symmetry": "B2", "area_percent_of_strongest": null, "kinetic_energy_and_motion": "O 89%; bends GeO₂ groups"}, {"frequency_cm-1": 575, "symmetry": "A1", "area_percent_of_strongest": null, "kinetic_energy_and_motion": "O 78%, Ge 22%; stretches Ge–O antisymmetrically"}, {"frequency_cm-1": 584, "symmetry": "B2", "area_percent_of_strongest": null, "kinetic_energy_and_motion": "O 78%, Ge 22%; stretches Ge–O antisymmetrically"}, {"frequency_cm-1": 634, "symmetry": "A1", "area_percent_of_strongest": null, "kinetic_energy_and_motion": "O 86%; stretches Ge–O symmetrically"}, {"frequency_cm-1": 635, "symmetry": "B2", "area_percent_of_strongest": null, "kinetic_energy_and_motion": "O 85%; stretches Ge–O symmetrically"}], "optical_modes_by_where_symmetry_allows_them": {"Raman": "10A2", "Raman and infrared": "13A1 + 9B1 + 13B2"}, "mean_electronic_permittivity": 4.15}, "ground_state": {"method": "r²SCAN", "program": "dft", "energy_above_hull_meV_per_atom": 127, "magnetic_order": "none"}, "notes_on_the_results": {"notes": ["By the unsettled areas, the line of largest area above 50 cm⁻¹, at 634 cm⁻¹ and of symmetry A1, has an efficiency of 150 × 10⁻⁹ per cm and steradian, and 24% of the area of all the transverse lines above 50 cm⁻¹. Together, they have 617 × 10⁻⁹ per cm and steradian.", "The line at 292 cm⁻¹ is 68% as strong as the strongest, so the calculation's error could make them change places.", "A spectrum might not resolve the strongest and the line at 634.6 cm⁻¹. As one line, they would have an efficiency of 201 × 10⁻⁹ per cm and steradian, but only vibrations that symmetry makes equal count as one line here.", "No strongest line or area counts as a value, since the structure is unstable as calculated.", "In the vibration at 634 cm⁻¹, with the largest move of an atom taken as 0.1 Å, the first-order changes of length include +0.12 Å for Ge–O (1.80 Å long) and −0.04 to 0.00 Å for Ba–O (2.57 to 2.91 Å long, and changing most at 2.77).", "For the three strongest lines by the unsettled areas, the sites with at least 15% of the kinetic energy are: O1 (43%) and O2 (42%) in the A1 line at 634 cm⁻¹; O3 (99%) in the A1 line at 292 cm⁻¹; O1 (43%) and O2 (42%) in the B2 line at 635 cm⁻¹. An element's sites are numbered in the structure's order.", "With a least direct gap of only 2.87 eV in r²SCAN, the Raman strengths are rough, and in our test a gap of 1.2 eV gave ZnO the wrong strongest line. They grow fast as a gap narrows, so any error in the gap shows in them, and a laser of 2.33 eV that is near the real gap, or above it, gives other strengths, by resonance.", "An imaginary frequency means that in r²SCAN the crystal would distort along that vibration. Moving the atoms along the vibration at 57i cm⁻¹ would lower the space group to P2_1.", "Polar modes are given at their transverse frequencies, with only the Raman area that is scattered within about 15 cm⁻¹ of those. Their longitudinal and oblique waves scatter at other frequencies, up to 661 cm⁻¹, and are left out of the lines, the total and the shares.", "Its harmonic spectrum, by frozen waves, has a mode of 57i cm⁻¹ at Γ, so the crystal may distort at 0 K, and all of this is for the undistorted structure."]}, "run_times": {"this_property": ["r²SCAN DFPT Γ-point phonons, permittivity and Born charges with their ground state (16 atoms, 48 k-points, further k-points of its own for the field's response): 40 s on 16 vCPUs (AMD EPYC).", "r²SCAN DFPT Raman tensors and χ⁽²⁾ with their ground state (16 atoms, 50 k-points, 196-point k-mesh for the density and further k-points of its own for the field's response): 4.6 min on 16 vCPUs (AMD EPYC).", "Together these used 84 vCPU-minutes."]}}